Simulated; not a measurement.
{"formula": "Rb2ThBr4F2", "space_group": "C2/m", "property": "spin–orbit splittings at the band edges", "method": {"name": "r²SCAN with spin–orbit coupling", "program": "dft", "known_error": "In our tests on 11 semiconductors with no atom heavier than tellurium, r²SCAN's split-off energies were typically 5% under the measured ones (in Carrier and Wei, arXiv:cond-mat/0403409), while its gaps are usually too narrow, and its spin splittings have had only one test against measurement (Sakano et al., arXiv:1205.3005)."}, "notes": ["The bands, and so the gap, were made self-consistent with spin–orbit coupling, with no atom moved.", "The crystal has an inversion, which with time reversal keeps every level twofold, so no band's spins are split.", "Coordinates of k are in the reciprocal axes of the conventional cell.", "The remaining notes are on the crystal's structure and ground state.", "The gap of a halide in r²SCAN+rVV10 is typically 25 to 35% too narrow, by our tests."], "structure": {"cell": {"a": 11.968, "b": 8.041, "c": 5.852, "beta": 101.68}, "sites": [["Rb", "4i", 0.3316, 0, 0.6763], ["Th", "2a", 0, 0, 0], ["Br", "8j", 0.108, 0.2626, 0.7874], ["F", "4i", 0.1424, 0, 0.2888]], "relaxed_in": "r²SCAN+rVV10", "starting_structure": "a calculated one from the Alexandria database"}, "values": {"r²SCAN_gap_without_the_coupling_eV": 4.51, "r²SCAN_gap_with_the_coupling_eV": 4.49, "valence_top_at": "zone-boundary point k = (0, 0, 0.5)", "conduction_bottom_at": "near k = (0.17, 0, 0.06)", "valence_spin_splitting_meV": 0, "valence_spin_splitting_coefficient_α_eV_Å": 0, "conduction_spin_splitting_meV": 0, "conduction_spin_splitting_coefficient_α_eV_Å": 0}, "ground_state": {"method": "r²SCAN+rVV10", "program": "dft", "energy_above_hull_meV_per_atom": 71, "magnetic_order": "none"}, "notes_on_the_results": {"notes": ["Without the coupling, neither edge is a threefold level that lies clear of the other bands, so no split-off energy is given."]}, "run_times": {"this_property": ["r²SCAN single point, 2 runs (9 atoms): 9 s (36 k-points) and 14 s (147 k-points) on 4 vCPUs (Intel Xeon).", "r²SCAN single point with band energies, 2 runs (9 atoms, 36 k-points): 11 s (bands at 21 k-points) and 26 s (bands at 78 k-points) on 4 vCPUs (Intel Xeon).", "r²SCAN+SOC single point with band energies (9 atoms, 36 k-points, with a search for the band edges over many further k-points): 9 s on 16 vCPUs (Intel Xeon).", "Together these used 6.4 vCPU-minutes."]}}